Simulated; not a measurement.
{"formula": "BaCaAg", "space_group": "P2_1/c", "property": "surface energy and work function", "of": {"face": "(0 0 1)", "termination": "Ca, with Ba at 0.45 Å beneath it as cut"}, "method": {"name": "r²SCAN on a slab", "program": "dft", "known_error": "In our r²SCAN tests, work functions were 0.2 eV too low on average and up to 0.7 (37 faces of 16 crystals), and five elements' mean surface energies within 21% of measurement; compounds' are untested."}, "notes": ["The slab was started in the crystal's magnetic order, and no other was tried at the face.", "The surface stress is rough: in our test on one face of a metal, it went from 0.8 to 1.9 N/m with the mesh and the thickness.", "The cut breaks 7.1 Ba–Ag (3.39 to 3.48 Å), 7.1 Ba–Ca (4.21 to 4.25 Å), 3.6 Ba–Ba (4.25 Å), 3.6 Ca–Ag (3.16 Å) and 3.6 Ca–Ca (3.89 Å) bonds per nm², for the two new faces together.", "The slab is bare and stoichiometric. A learned potential (PET-OMat) chose its cut and starting positions, from which r²SCAN relaxed it. A reconstruction may have been missed, and no other thickness was tried."], "caution": "The crystal's structure or ground state is in some doubt; see the notes after the results.", "structure": {"cell": {"a": 8.197, "b": 6.869, "c": 8.582, "beta": 108.82}, "sites": [["Ba", "4e", 0.1428, 0.1231, 0.3614], ["Ca", "4e", 0.4231, 0.6497, 0.3061], ["Ag", "4e", 0.1774, 0.5954, 0.5197]], "relaxed_in": "r²SCAN", "starting_structure": "a calculated one from the Alexandria database", "slab": {"atoms": 24, "thickness_A": 16.2, "surface_cell": {"a": 6.87, "b": 8.2, "gamma": 90.0}}}, "values": {"surface_energy_J_per_m2": 0.55, "work_function_eV": 2.53, "tensile_surface_stress_averaged_over_directions_N_per_m": 0.6, "outer_atoms_move_out_from_slab_middle_A": {"Ca": -0.18}}, "ground_state": {"method": "r²SCAN", "program": "dft", "energy_above_hull_meV_per_atom": 32, "magnetic_order": "none"}, "notes_on_the_results": {"notes": ["The remaining notes are on the crystal's structure and ground state.", "No moments are counted, by the atomic spheres and the net moment, but the run that gives the ground state's energy is spin-polarised, which the real crystal may not be. Its spin density's absolute value adds up to 0.17 μB per atom. Other results here may be for a state without spin."]}, "run_times": {"this_property": ["The learned potential PET-OMat, first guess at the structure, which DFT may not use (12 atoms): 15 s on 4 vCPUs (AMD EPYC).", "The learned potential PET-OMat, screening and relaxations of candidate slabs, 3 runs (at most 96 atoms): from 27 s (1 face) to 4.0 min (16 faces) on 16 vCPUs, summing to 5.2 min.", "r²SCAN relaxation in a fixed cell, 5 runs (24 atoms, spin-polarised, cell with vacuum): from 4.7 min (30 k-points, 4 steps) to 17 min (25 k-points, 4 steps) on 16 vCPUs (Intel Xeon), summing to 63 min.", "r²SCAN single point, 8 runs (spin-polarised): from 2.3 min (12 atoms, 448 k-points) to 12 min (24 atoms, 49 k-points, cell with vacuum) on 16 vCPUs, summing to 44 min.", "Together these used 30 vCPU-hours.", "These runs were for 5 cuts of its faces together."]}}